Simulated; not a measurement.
{"formula": "Li2SrP2O7", "space_group": "R32", "property": "orbital make-up of the electronic states", "method": {"name": "r²SCAN, with Löwdin's projections of the states", "program": "our DFT code", "known_error": "In our tests on 61 crystals, our DFT code and VASP agreed within 0.05 eV on a centre and 1 point on a share nine times in ten, but another choice of orbitals often changes a share by 10 to 60% of itself, and typically moves a centre by 0.1 eV, or by 0.3 for an early metal's d and 0.7 for a metal's p."}, "notes": ["Our DFT code projects the states on free atoms' orbitals, made orthogonal by Löwdin's method, and our own script averages over energy, so counts and shares are approximate.", "A shell's centre is the mean energy of the middle 80% of its filled states, over all its element's atoms, and its marks are the means around their 10% and 90% points. Its count includes its share of the bonds, so a formally empty shell has one too.", "What a shell has below the lowest energy that is counted, as in the 2s bands of N, O and F, is left out, so its count can be short.", "Energies are from the valence-band top, and states are counted down to −12 eV. A shell may have gaps between its marks, so its centre is a mean and needn't be a level. Weight in a distant band can pull a mark far out, and the centre too.", "The shares of the highest filled and the lowest empty state are means over any states that are degenerate with them. Those within 0.3 eV can differ, since a flatter band nearby can outweigh that state.", "The empty d shell of Sr is projected on for the shares, and not for the counts.", "The d shell of Sr is wide enough to take in part of the neighbours' states, so its weight in the filled states can be too high.", "The remaining notes are on the crystal's structure and ground state.", "The gap in r²SCAN is typically 20 to 30% too narrow, by our tests."], "caution": "Some of these results are doubtful; see the notes after them.", "values": {"filled_shells": {"P 3p": {"electrons_per_atom": 1.1, "centre_eV": -4.73, "lower_mark_eV": -9.0, "upper_mark_eV": -2.2}, "O 2p": {"electrons_per_atom": 5.1, "centre_eV": -2.29, "lower_mark_eV": -5.7, "upper_mark_eV": -0.2}}, "shares_within_0.3_eV_of_the_valence_band_top_percent": {"O 2p": 98, "Sr 4d": 1, "the rest": 2}, "shares_within_0.3_eV_of_the_conduction_band_bottom_percent": {"O 2p": 1, "Sr 4d": 1, "the rest": 98}, "shares_of_the_highest_filled_state_percent": {"O 2p": 99, "the rest": 1}, "shares_of_the_lowest_empty_state_percent": {"the rest": 100}}, "structure": {"cell": {"a": 5.232, "c": 21.573}, "sites": [["Li", "6c", 0, 0, 0.2433], ["Sr", "3a", 0, 0, 0], ["P", "6c", 0, 0, 0.4263], ["O", "3b", 0, 0, 0.5], ["O", "18f", 0.0243, 0.2901, 0.4064]], "relaxed_in": "r²SCAN", "starting_structure": "a calculated one from the Alexandria database"}, "ground_state": {"method": "r²SCAN", "program": "our DFT code", "energy_above_hull_meV_per_atom": 61, "magnetic_order": "none"}, "notes_on_the_results": {"notes": ["The rest of the states lies in shells that aren't named, such as most elements' outer s, or in no orbital, as between the atoms. At the conduction-band bottom it is so large that the named shells are a poor description. Most metals' empty p shells aren't projected on, so their neighbours' counts and shares take in part of that weight."]}, "run_times": {"this_property": ["Our DFT code, r²SCAN single point with density of states, 2 runs (12 atoms, 6×6×6 k-mesh, 13×13×13 k-mesh for the density of states): 11 to 25 s each on 16 vCPUs.", "Of these, the runs added for the analysis of the shells (methods run: r²SCAN) used 2.9 vCPU-minutes.", "Of these, the runs added for the analysis of the band edges (methods run: r²SCAN) used 6.7 vCPU-minutes.", "A calculation may also rest on runs that weren't added for it."]}}